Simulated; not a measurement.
{"stack_from_the_bottom_up": "Ru(0001) | L12 Al3Zr(111)", "subject": "The electrical resistance and the adhesion of a clean, sharp join of two conductors, as at the floor of a via in a chip's wiring.", "series": ["Sharp joins with Ru(0001) (what changes is the other conductor, and with it the match of the lattices)", "Sharp joins with L12 Al3Zr(111) (what changes is the other conductor, and with it the match of the lattices)"], "method": {"structure": "Plane-wave PAW r²SCAN in our DFT code, at 0 K, with a smooth cutoff centred on 450 eV and no spin–orbit coupling. The slab has 125 atoms and 85 Å², with vacuum beyond it and a dipole correction. Its crystals share one plane lattice, at which each bulk was relaxed along the normal. Each lead's outer planes keep that bulk's spacing, and the upper ones move as one block. The rest was relaxed with 12 k-points in the plane and 0.2 eV of Gaussian smearing, without spin.", "search": "The learned potentials PET-MAD-XS and PET-MAD proposed forms, in 360 relaxations and short anneals. Those varied each crystal's translation and twin, and the number of each lead's atoms at its face (by whole formula units), which come from or go to its bulk. 2 of 2 independent searches ended within 0.01 J/m² of PET-MAD's lowest. r²SCAN relaxed 6 forms, and the lowest that kept both leads' crystals whole is given, whose start PET-MAD had put 0.01 J/m² over its own. The faces, their terminations and orientation, and the repeat were chosen, and not searched. The interfaces were kept sharp, so mixing and reaction weren't tried.", "resistance": "Landauer transmission at zero bias between two semi-infinite perfect crystals, from plane-wave PAW DFT in our DFT code, in r²SCAN, PBEsol and LAK (the meta-GGA of Lebeda, Aschebrock and Kümmel), all on one structure. The junction's potential comes from a slab of 238 atoms, with about 15 Å or more of each crystal, k-points that span 38 Å or more, a Gaussian smearing of 0.1 eV and no search for lower electronic states. Each crystal's potential comes from a bulk run of its own. The plane waves fade out smoothly around 450 eV in r²SCAN, 360 eV in PBEsol and 570 eV in LAK. The conductance per area, G, is averaged over the electrons' energies at 300 K, with the atoms at rest, and is summed over 74 inequivalent k-points in r²SCAN, on a fixed mesh of 12×12. With G₁ and G₂ the perfect crystals' ballistic conductances, the specific resistance is 1/G − (1/G₁ + 1/G₂)/2, a formula that takes the arriving electrons' directions to be randomised. 1 fΩ m² is 10⁻¹⁵ Ω m².", "adhesion": "The work of adhesion parts two materials. A bare lead is left with a perfect, pure face, for which any atoms come from or go to its bulk. Each half keeps the stack's plane lattice, and was shaken and relaxed by r²SCAN, with no search for reconstructions. The energies are single points with 22 k-points and 0.15 eV of smearing, extrapolated to none, each with a search for lower electronic states, which tries other magnetic orders in r²SCAN only. PBEsol and RPBE use r²SCAN's structures, scaled evenly to their own mean volume of the two leads."}, "checks_and_errors": {"resistance": "This method missed its lab check. On sharp joins of 27 pairs of elemental metals, the main method differed from the resistances measured in cold, mostly sputtered multilayers by a factor of 1.8 on average, with 16 too high, and several off by over threefold. A magnet counted by a quarter of the sum of its two spins' resistances. Without the 4 pairs that mix most in those samples the mean factor was 1.6. Where two pairs' measurements differ by over 75%, it ordered them rightly 83% of the time. Through a layer of h-BN it was many orders of magnitude under the one measurement, whose transferred sheet may not have been in clean contact. We found no usable measurement for a conducting liner, a residue or a compound's join. As a second code, SIESTA with TBtrans repeated 88 of our smaller junctions in PBEsol, on the same structures and by the same formula. Of those, 53 had a liner or residue, and 81 were drawn at random. It gave no result on 2 more. It hadn't finished 2 more. Our DFT code's whole resistance differed from SIESTA's by a median 1.9%, and by at most 17%.", "adhesion": "Works of adhesion missed our lab check, on 12 similar pairs, nearly all with Cu. Clean cells at 0 K differed from the measurements, most of which were made hot, by 99% of their size on average (10 too high).", "our_tests_of_these_stacks": "In 12 stacks, longer leads with refined k-points moved the resistance by under 4%, but by 9% through graphene. In eight, denser k-points moved the work by under 1%. Relaxing 4 Å more of each lead moved the work by up to 3%, and the resistance by up to 4% in six joins and by 5, 9 and 21% through three crystalline films. In 12 joins drawn at random, a search of twice the effort from another seed found a form over 0.01 J/m² lower once, by 0.02 J/m². Another orientation can change both values far more. ", "limits": "A real join is often rough, mixed or contaminated. A small repeat has no widely spaced misfit dislocations, and fixes the crystals' orientation and strain."}, "layers_in_r²SCAN": {"lower Ru": {"crystal": "hcp", "surface_cells": 13, "principal_strains_in_the_plane_percent": [1.3, 1.3], "strain_along_the_normal_percent": -0.7}, "upper Al3Zr": {"crystal": "L12", "surface_cells": 3, "principal_strains_in_the_plane_percent": [-1.3, -1.3], "strain_along_the_normal_percent": 0.7, "least_angle_between_its_closest_rows_and_those_of_the_crystal_below_deg": 16}, "atoms_added_to_the_lower_and_the_upper_lead's_perfect_face": [0, 0]}, "resistance": {"by_method": {"r²SCAN": {"specific_resistance_fOhm_m2": 1.74, "conductance_per_fOhm_m2": 0.3728, "perfect_crystal's_ballistic_conductance_per_fOhm_m2": {"lower Ru": 1.67, "upper Al3Zr": 0.774}, "percent_of_channels_reflected": {"lower Ru": 77.7, "upper Al3Zr": 51.8}, "percent_that_must_reflect_for_want_of_a_channel_at_the_same_wavevector_of_this_cell": {"lower Ru": 54.0, "upper Al3Zr": 0.0}, "change_in_the_resistance_on_every_other_k_point_percent": 3.7}, "PBEsol": {"specific_resistance_fOhm_m2": 1.72, "conductance_per_fOhm_m2": 0.3774, "perfect_crystal's_ballistic_conductance_per_fOhm_m2": {"lower Ru": 1.66, "upper Al3Zr": 0.791}, "percent_of_channels_reflected": {"lower Ru": 77.3, "upper Al3Zr": 52.3}, "percent_that_must_reflect_for_want_of_a_channel_at_the_same_wavevector_of_this_cell": {"lower Ru": 52.0, "upper Al3Zr": 0.0}, "change_in_the_resistance_on_every_other_k_point_percent": 2.3}, "LAK": {"specific_resistance_fOhm_m2": 1.75, "conductance_per_fOhm_m2": 0.3704, "perfect_crystal's_ballistic_conductance_per_fOhm_m2": {"lower Ru": 1.68, "upper Al3Zr": 0.766}, "percent_of_channels_reflected": {"lower Ru": 77.9, "upper Al3Zr": 51.7}, "percent_that_must_reflect_for_want_of_a_channel_at_the_same_wavevector_of_this_cell": {"lower Ru": 54.0, "upper Al3Zr": 0.0}, "change_in_the_resistance_on_every_other_k_point_percent": 4.1}}, "range_across_methods_as_percent_of_their_mean": 1.9, "what_it_adds_to_a_via_of_10_by_10_nm_in_r²SCAN_ohm": 17.4, "specific_resistance_if_the_join_scattered_every_electron_at_random_from_r²SCAN's_leads_fOhm_m2": 0.945}, "adhesion": {"lower Ru | upper Al3Zr": {"work_of_adhesion_J_m2": {"r²SCAN": 3.75, "PBEsol": 3.97, "RPBE": 3.16}, "work_functions_of_the_parted_faces_in_r²SCAN_eV": {"lower half": 4.89, "upper half": 4.44}}}, "other_low_forms": [{"r²SCAN_energy_over_the_given_form_J_m2": 0.036, "r²SCAN_specific_resistance_fOhm_m2": 1.77}], "with_copper_for_comparison": {"Cu(111) | Ru(0001)": {"specific_resistance_fOhm_m2": {"r²SCAN": 1.05, "PBEsol": 1.06, "LAK": 1.04}, "work_of_adhesion_J_m2": {"r²SCAN": 3.33, "PBEsol": 3.56, "RPBE": 2.57}}, "Cu(111) | L12 Al3Zr(111)": {"specific_resistance_fOhm_m2": {"r²SCAN": 1.38, "PBEsol": 1.34, "LAK": 1.4}, "work_of_adhesion_J_m2": {"r²SCAN": 2.46, "PBEsol": 2.65, "RPBE": 1.91}}}, "bonds_and_charges_in_r²SCAN": {"lower Ru | upper Al3Zr": {"spacing_of_the_two_first_layers_A": 2.25, "their_ranges_of_heights_A": [0.12, 0.29], "pairs_of_the_two_materials": {"Ru-Al": {"shortest_A": 2.44, "within_3.19_A": {"per_nm2": 28.4, "mean_A": 2.69}}, "Ru-Zr": {"shortest_A": 2.64, "within_3.48_A": {"per_nm2": 14.2, "mean_A": 3.09}}}, "atoms_at_the_interface": {"lower Ru": {"Ru": {"atoms": 13, "mean_bader_charge_e": -0.61}}, "upper Al3Zr": {"Zr": {"atoms": 3, "mean_bader_charge_e": 0.95}, "Al": {"atoms": 9, "mean_bader_charge_e": 0.57}}}}, "the leads' deeper relaxed planes": {"lower Ru": {"Ru": {"atoms": 26, "mean_bader_charge_e": 0.01}}, "upper Al3Zr": {"Zr": {"atoms": 6, "mean_bader_charge_e": 0.82}, "Al": {"atoms": 18, "mean_bader_charge_e": -0.3}}}, "net_bader_charge_e_per_nm2": {"lower Ru": -9.1, "upper Al3Zr": 9.1}}, "structure": {"about": "The relaxed slab. Its first 26 atoms and its next 24 are perfect crystal, which the lower and the upper lead continue.", "cell_A": [[9.8798, 0.0, 0.0], [-4.9399, 8.5562, 0.0], [0.0, 0.0, 34.0]], "atoms_A": [["Ru", 0.0, 0.0, 8.616], ["Ru", -0.76, 2.633, 8.616], ["Ru", -1.52, 5.265, 8.616], ["Ru", -2.28, 7.898, 8.616], ["Ru", 1.9, 1.974, 8.616], ["Ru", 1.14, 4.607, 8.616], ["Ru", 0.38, 7.24, 8.616], ["Ru", 4.56, 1.316, 8.616], ["Ru", 3.8, 3.949, 8.616], ["Ru", 3.04, 6.582, 8.616], ["Ru", 7.22, 0.658, 8.616], ["Ru", 6.46, 3.291, 8.616], ["Ru", 5.7, 5.924, 8.616], ["Ru", -3.8, 7.459, 6.5], ["Ru", 0.38, 1.536, 6.5], ["Ru", -0.38, 4.168, 6.5], ["Ru", -1.14, 6.801, 6.5], ["Ru", 3.04, 0.878, 6.5], ["Ru", 2.28, 3.51, 6.5], ["Ru", 1.52, 6.143, 6.5], ["Ru", 5.7, 0.219, 6.5], ["Ru", 4.94, 2.852, 6.5], ["Ru", 4.18, 5.485, 6.5], ["Ru", 3.42, 8.117, 6.5], ["Ru", 7.6, 2.194, 6.5], ["Ru", 6.84, 4.827, 6.5], ["Zr", 5.826, 2.638, 24.379], ["Zr", -4.054, 8.342, 24.379], ["Zr", 0.886, 5.49, 24.379], ["Al", 0.886, 8.342, 24.379], ["Al", 5.826, 5.49, 24.379], ["Al", 0.886, 2.638, 24.379], ["Al", 3.356, 1.212, 24.379], ["Al", 3.356, 6.916, 24.379], ["Al", -1.584, 4.064, 24.379], ["Al", 8.296, 1.212, 24.379], ["Al", -1.584, 6.916, 24.379], ["Al", 3.356, 4.064, 24.379], ["Zr", 2.532, 2.638, 26.754], ["Zr", 2.532, 8.342, 26.754], ["Zr", -2.407, 5.49, 26.754], ["Al", -2.407, 8.342, 26.754], ["Al", 2.532, 5.49, 26.754], ["Al", 7.472, 2.638, 26.754], ["Al", 0.063, 1.212, 26.754], ["Al", 0.063, 6.916, 26.754], ["Al", 5.002, 4.064, 26.754], ["Al", 5.002, 1.212, 26.754], ["Al", 5.002, 6.916, 26.754], ["Al", 0.063, 4.064, 26.754], ["Ru", -3.707, 7.377, 14.957], ["Ru", 0.367, 1.512, 14.93], ["Ru", -0.353, 4.168, 14.929], ["Ru", -1.059, 6.74, 14.892], ["Ru", 2.948, 0.834, 14.891], ["Ru", 2.227, 3.518, 14.932], ["Ru", 1.543, 6.268, 14.956], ["Ru", 5.706, 0.318, 14.891], ["Ru", 4.819, 2.812, 14.954], ["Ru", 4.178, 5.485, 15.007], ["Ru", 3.453, 8.158, 14.932], ["Ru", 7.584, 2.218, 14.929], ["Ru", 6.853, 4.776, 14.931], ["Ru", -4.922, 8.533, 12.846], ["Ru", -0.762, 2.631, 12.832], ["Ru", -1.521, 5.249, 12.859], ["Ru", -2.275, 7.871, 12.83], ["Ru", 1.885, 1.979, 12.859], ["Ru", 1.148, 4.635, 12.846], ["Ru", 0.395, 7.256, 12.83], ["Ru", 4.533, 1.321, 12.829], ["Ru", 3.777, 3.968, 12.847], ["Ru", 3.066, 6.588, 12.848], ["Ru", 7.229, 0.665, 12.859], ["Ru", 6.429, 3.283, 12.845], ["Ru", 5.69, 5.895, 12.848], ["Ru", -3.798, 7.447, 10.737], ["Ru", 0.376, 1.529, 10.74], ["Ru", -0.375, 4.169, 10.74], ["Ru", -1.135, 6.793, 10.729], ["Ru", 3.029, 0.874, 10.729], ["Ru", 2.273, 3.514, 10.734], ["Ru", 1.526, 6.152, 10.737], ["Ru", 5.701, 0.228, 10.729], ["Ru", 4.926, 2.854, 10.737], ["Ru", 4.179, 5.484, 10.726], ["Ru", 3.426, 8.12, 10.734], ["Ru", 7.595, 2.198, 10.74], ["Ru", 6.837, 4.818, 10.734], ["Zr", 5.919, 2.59, 17.347], ["Zr", -4.057, 8.45, 17.347], ["Zr", 0.793, 5.436, 17.349], ["Al", 0.881, 8.216, 17.236], ["Al", 5.795, 5.573, 17.082], ["Al", 0.941, 2.698, 17.062], ["Al", 3.468, 1.279, 17.231], ["Al", 3.302, 6.848, 17.084], ["Al", -1.665, 4.093, 17.061], ["Al", 8.312, 1.129, 17.062], ["Al", -1.69, 6.993, 17.236], ["Al", 3.439, 4.055, 17.084], ["Zr", 2.52, 2.655, 19.626], ["Zr", 2.55, 8.346, 19.624], ["Zr", -2.414, 5.475, 19.626], ["Al", -2.398, 8.357, 19.635], ["Al", 2.537, 5.494, 19.586], ["Al", 7.483, 2.632, 19.623], ["Al", 0.064, 1.228, 19.624], ["Al", 0.047, 6.921, 19.636], ["Al", 4.997, 4.069, 19.586], ["Al", 5.006, 1.2, 19.635], ["Al", 5.002, 6.912, 19.586], ["Al", 0.048, 4.06, 19.625], ["Zr", -0.761, 2.638, 21.983], ["Zr", -0.762, 8.343, 21.995], ["Zr", 4.179, 5.491, 21.971], ["Al", 4.187, 8.341, 22.006], ["Al", -0.758, 5.49, 22.013], ["Al", 4.186, 2.642, 22.008], ["Al", 6.648, 1.216, 22.012], ["Al", -3.238, 6.922, 22.006], ["Al", 1.707, 4.073, 22.006], ["Al", 1.707, 1.211, 22.013], ["Al", 1.708, 6.908, 22.006], ["Al", 6.642, 4.059, 22.006]]}, "run_times": ["r²SCAN relaxation of a bulk crystal, in our DFT code (2 atoms): 7 s on 8 vCPUs (AMD EPYC).", "r²SCAN relaxation of a bulk crystal, in our DFT code (4 atoms): 8 s on 16 vCPUs (AMD EPYC).", "r²SCAN relaxation of the bulk crystals on their common plane lattice, in our DFT code (4 atoms): 39 s on 16 vCPUs (AMD EPYC).", "search for the stack's forms with the learned potentials PET-MAD-XS and PET-MAD, 2 runs (125 atoms): 628 to 731 s each on 16 vCPUs (AMD EPYC).", "r²SCAN relaxation of the stack, in our DFT code, 6 runs (125 atoms): 458 to 3,929 s each on 16 vCPUs (AMD EPYC, Intel Xeon).", "r²SCAN single point, in our DFT code, 2 runs (125 atoms): 61 to 65 s each on one H100.", "r²SCAN relaxation of one of the parted halves, in our DFT code, 2 runs (60 to 65 atoms): 87 to 104 s each on 16 vCPUs (AMD EPYC, Intel Xeon).", "r²SCAN single point, in our DFT code, 2 runs (60 to 65 atoms): 249 to 817 s each on 16 vCPUs (AMD EPYC, AMD EPYC 9R45).", "PBEsol relaxation of a bulk crystal, in our DFT code (2 atoms): 10 s on 8 vCPUs (AMD EPYC).", "PBEsol relaxation of a bulk crystal, in our DFT code (4 atoms): 19 s on 16 vCPUs (AMD EPYC 9755).", "PBEsol single point, in our DFT code, 2 runs (60 to 65 atoms): 114 to 1,754 s each on 16 vCPUs (AMD EPYC, Intel Xeon).", "RPBE relaxation of a bulk crystal, in our DFT code (2 atoms): 7 s on 8 vCPUs (AMD EPYC).", "RPBE relaxation of a bulk crystal, in our DFT code (4 atoms): 16 s on 16 vCPUs (Intel Xeon 6975P-C).", "RPBE single point, in our DFT code, 2 runs (60 to 65 atoms): 155 to 980 s each on 16 vCPUs (AMD EPYC, Intel Xeon).", "PBEsol single point, in our DFT code (125 atoms): 44 s on one H100.", "RPBE single point, in our DFT code (125 atoms): 29 s on one H100.", "r²SCAN transmission in our DFT code, 2 runs (238 atoms): 143 to 149 s each on one H100.", "PBEsol transmission in our DFT code (238 atoms): 121 s on one H100.", "LAK transmission in our DFT code (238 atoms): 175 s on one H100."]}